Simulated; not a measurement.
{"formula": "MgCd3O4", "space_group": "P-43m", "property": "point defect", "of": {"defect": "Cd on Mg's site"}, "method": {"name": "DD-RSH-CAM supercell at one k-point, with the atoms held where r²SCAN left them after a search in PBEsol, and corrected for its size", "program": "VASP 6.6.1, with our DFT code for the band gap and the permittivities, and pydefect 0.10.1 for the correction"}, "notes": ["An electron that might trap itself beside it wasn't sought. This Cd has no valence electron left to give once the defect's charge is 0, so at +2 the further holes are on the host's atoms. Only the nearest neighbours are listed, so longer bonds may be left out.", "In our tests on nine oxides of Zn, Cd or main-group metals, DD-RSH-CAM's gap was always wider than the measured one, by 0.7 eV on average. So this gap may be too wide, and levels may lie nearer one edge or both than is given.", "The remaining notes are on the crystal's structure and ground state.", "The gap of an oxide of Zn, Cd, In or tetravalent Sn in r²SCAN is often half the real one."], "caution": "Some of these results are doubtful; see the notes after them.", "structure": {"cell": {"a": 4.938}, "sites": [["Mg", "1a", 0, 0, 0], ["Cd", "3c", 0, 0.5, 0.5], ["O", "4e", 0.2315, 0.2315, 0.2315]], "relaxed_in": "r²SCAN", "starting_structure": "a calculated one from the Alexandria database"}, "values": {"host_band_gap_eV": 2.77, "stable_charges": [2, 0], "further_charges_may_be_stable": true, "transition_levels": [{"charges": "+2/0", "above_valence_band_eV": 0.48, "below_conduction_band_eV": 2.29}]}, "ground_state": {"method": "r²SCAN", "program": "our DFT code", "energy_above_hull_meV_per_atom": 110, "magnetic_order": "none"}, "notes_on_the_results": {"notes": ["Charges from +2 to −2 were calculated, in a supercell of 64 atoms whose images lie 9.9 Å apart. There, at one mean-value k-point, away from Γ, VASP relaxed 16 defect structures with PBEsol, and then, with r²SCAN, the best at each charge that the defect held. A relaxation stops, often at its first step in the second functional, once it is predicted to gain under 4 meV more in the first or 8 meV in the second, and that gain is counted. One that runs out of steps may have up to 50 meV left. The size correction (after Kumagai and Oba) uses a static permittivity of 9.4.", "VASP then ran DD-RSH-CAM on two of the defect's structures and on the perfect cell, with the atoms held. Those are the states that were stable in r²SCAN or might become so, and the hybrid hasn't tested any other charge. The valence-band top is the perfect cell's highest level, moved by r²SCAN's step from its k-point to the true top, and the gap of 2.8 eV is DD-RSH-CAM's by our DFT code. DD-RSH-CAM's share of exact exchange falls from 100% at short range to 21% at long range, which is the inverse of the crystal's electronic permittivity, and is half way between at 0.4 Å.", "As the Fermi level rises through the gap, the defect's charge goes from +2 to 0. (+2/0) lies 0.48 eV above the valence-band top and 2.29 eV below the conduction-band bottom. It takes more than one electron at once, and there the charge +1 lies at most 0.48 eV higher (which is what a free hole adds to the charge of 0), so the size of any negative U isn't known. No negative state was found to be stable in the gap.", "Counting from the valence-band top, the study from r²SCAN's energies, in HSE06's gap of 1.8 eV, has no level in the gap.", "At a charge of 0, it has 4 O at 2.17 Å, where Mg had 4 O at 1.98 Å. At a charge of +2, it has 4 O at 2.09 to 2.32 Å, where Mg had 4 O at 1.98 Å, and lies 0.8 Å off the site, and 2 O atoms have moved 0.9 Å off their sites, and two O have formed a bond of 1.52 Å.", "At a charge of +2, DD-RSH-CAM leaves a force of 1.0 eV/Å, net of any in the perfect cell, on an atom, so that state might gain up to some tenths of an eV by relaxing.", "The remaining notes are on the crystal's structure and ground state.", "Another structure of this formula, one built by analogy with a form of CaCd₃O₄, in space group Cmmm, lies 49 meV per atom below the crystal."], "on_the_method": {"known_error": "This sort of defect wasn't checked systematically, but donors' levels deeper than 0.1 eV were 0.4 eV from measured ones on average, and anion vacancies' 0.2 eV."}}, "run_times": {"this_property": ["Our DFT code, r²SCAN DFPT permittivity and Born charges with their ground state (8 atoms, 256 k-points, further k-points of its own for the field's response): 63 s on 4 vCPUs (AMD EPYC).", "Our DFT code, RPA@r²SCAN dielectric matrix at one q-point with its ground state (8 atoms, 4 k-points, 1,081 empty bands, 150 eV screening cutoff): 8 s on 16 vCPUs (AMD EPYC).", "Our DFT code, DD-RSH-CAM single point (8 atoms, 128 k-points): 19 s on 16 vCPUs (AMD EPYC).", "Our DFT code, DD-RSH-CAM's screened stand-in single point with band energies (8 atoms, 128 k-points, bands at 1 k-point): 29 s on 16 vCPUs (AMD EPYC).", "Our DFT code, r²SCAN single point (8 atoms, 5×5×5 k-mesh): 4 s on 4 vCPUs (AMD EPYC 9R45).", "Our DFT code, HSE06 single point (8 atoms, 128 k-points): 15 s on 16 vCPUs (AMD EPYC).", "Our DFT code, HSE06 single point with band energies (8 atoms, 128 k-points, bands at 1 k-point): 24 s on 16 vCPUs (AMD EPYC).", "Our DFT code, r²SCAN single point with band energies (8 atoms, 256 k-points, bands at 4 k-points): 8 s on 4 vCPUs (AMD EPYC).", "Our DFT code, r²SCAN DFPT Γ-point phonons, permittivity and Born charges with their ground state (8 atoms, 256 k-points, further k-points of its own for the field's response): 47 s on 16 vCPUs (AMD EPYC).", "pydefect, finite-size charge corrections, 15 runs: 2 to 4 s each on 4 vCPUs, summing to 34 s.", "Its runs, timed or not, include those on the perfect crystal, and the semilocal search for the defect's structures."]}}